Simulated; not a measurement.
{"formula": "Cs2HoLuS4", "space_group": "P-3m1", "property": "band gap", "method": {"name": "HSE06, without phonons or spin–orbit coupling", "program": "our DFT code", "known_error": "In our tests on six semiconductors with 4f electrons in the core, HSE06's gap was narrower than the measured one, mostly an edge of absorption, by 0.35 eV on average and by up to 0.6."}, "notes": ["Real 4f levels can lie within the gap, and absorb light below it.", "The remaining notes are on the crystal's structure and ground state.", "Ho is calculated as trivalent, with its 4f electrons held in the core, so their moment and levels are left out. Its PAW file is pslibrary's, regenerated with an added f projector that was set by agreement with VASP."], "structure": {"cell": {"a": 4.001, "c": 15.984}, "sites": [["Cs", "2d", "1/3", "2/3", 0.2513], ["Ho", "1a", 0, 0, 0], ["Lu", "1b", 0, 0, 0.5], ["S", "2d", "1/3", "2/3", 0.5893], ["S", "2d", "1/3", "2/3", 0.9079]], "relaxed_in": "r²SCAN+rVV10", "starting_structure": "a calculated one from the Open Quantum Materials Database"}, "values": {"band_gap_eV": 3.04, "gap_type": "indirect", "valence_top_at": "Γ", "conduction_bottom_at": "M", "least_direct_gap_eV": 3.81, "least_direct_gap_at": "M"}, "ground_state": {"method": "r²SCAN+rVV10", "program": "our DFT code", "energy_above_hull_meV_per_atom": 1, "band_gap_eV": 2.42, "magnetic_order_without_4f_moments": "none"}, "run_times": {"this_property": ["Our DFT code, HSE06 single point (8 atoms, 72 k-points): 50 s on 16 vCPUs (Intel Xeon)."]}}